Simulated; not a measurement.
{"formula": "NpSnCl6", "space_group": "R-3", "property": "Bader charges", "method": {"name": "r²SCAN+U (U = 1 eV on Np), with Bader's analysis of the density", "program": "our DFT code", "known_error": "In our tests on over 100 crystals, our DFT code's and VASP's mean charges of an element differed by 0.01 e in the median, and by about 0.3 e at most, in perchlorates, where our DFT code's match a calculation with all the electrons."}, "notes": ["A Bader charge is not an oxidation state: in a salt it's usually smaller, and in an alloy it also counts how the atoms share the space.", "Our own script averages the atoms' charges, and gives any maximum of the density on a bond between two like atoms of a non-metal or metalloid to those atoms.", "The values leave out spin–orbit coupling.", "The remaining notes are on the crystal's structure and ground state.", "The ground state's moments on neptunium are the spins alone, without the orbital moments that spin–orbit coupling brings. The real moments on neptunium, and their order, may be quite different, or they may vanish.", "r²SCAN+U can choose the wrong magnetic order, or give one to a crystal that really has none."], "caution": "The crystal's structure or ground state is in some doubt; see the notes after the results.", "values": {"mean_charges_e": {"Np": 2.36, "Sn": 1.42, "Cl": -0.63}, "mean_basin_volumes_Å3": {"Np": 18.5, "Sn": 22.3, "Cl": 33.1}}, "structure": {"cell": {"a": 6.683, "c": 18.792}, "sites": [["Np", "3a", 0, 0, 0], ["Sn", "3b", 0, 0, 0.5], ["Cl", "18f", 0.0112, 0.3261, 0.9195]], "relaxed_in": "r²SCAN+U (U = 1 eV on Np)", "starting_structure": "a calculated one from the Open Quantum Materials Database"}, "ground_state": {"method": "r²SCAN+U", "program": "our DFT code", "energy_above_hull_meV_per_atom": 74, "magnetic_order": "ferromagnetic", "kind_of_order_is_decided_in_this_method": false}, "notes_on_the_results": {"notes": ["The remaining notes are on the crystal's structure and ground state.", "The magnetic order is undecided, since the lowest states are too close to rank with confidence.", "The gap depends on the order: in r²SCAN+U and on the same k-points, another state, with opposed spins and no net moment, has a gap that is 0.08 eV wider."]}, "run_times": {"this_property": ["Our DFT code, r²SCAN+U single point with Bader charges (8 atoms, 200 k-points, spin-polarised): 34 s on 4 vCPUs (AMD EPYC)."]}}